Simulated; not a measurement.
{"formula": "CaLa2B10O19", "space_group": "C2", "property": "barrier to an ion's migration", "of": {"ion": "Ca", "charge": 2, "mechanism": "interstitial", "path": "the easiest"}, "method": {"name": "HSE06 in a supercell, on paths from nudged elastic bands in the learned potential PET-MAD", "program": "The DFT code, with UPET 0.3.1 and ASE 3.30 for the paths", "known_error": "In our tests on 21 barriers of charged defects in insulators, nearly all of them vacancies, HSE06 missed the measured one by 0.16 eV on average and was too low in 17, where r²SCAN missed by 0.13 eV."}, "notes": ["The barrier is the least energy, above the lowest form of one isolated interstitial, at which the hops that were found join into an endless path. The energy to make the interstitial, its binding to other defects, and zero-point motion are left out.", "The potential's own figures and the hops' lengths come from structures that the learned potential PET-MAD relaxed and DFT didn't. The potential was trained on r²SCAN, and has no notion of charge.", "HSE06 samples the supercell's whole zone with one special k-point.", "The search follows a limited number of forms and hops, and can miss a lower path.", "Fixed settings of the search for hops, unless a run says otherwise: BFGS relaxes the defect's forms to 0.015 eV/Å or for 150 steps, whichever comes first. Each hop is first relaxed halfway along, in up to 5 of the roomiest ways past the atoms in between. Only hops that may bear on a barrier, and a few more, get a band, by one of those ways. Another way gets one only if its middle lies below that band's top, so a lower way can be missed. A band starts with 5 to 9 images between its ends, and has springs of 1 eV/Å² and the improved tangent. FIRE moves it to 0.3 eV/Å or for 25 steps, and then, with its top image climbing and looser limits for the others, to 0.04 eV/Å or for 80 steps. A band that passes a resting place is split there. A top image that hasn't settled is then moved on its own, by BFGS. A hop is given up if its ends relax to other places, if over 0.12 eV/Å is left on its top image, or if an atom jumps over 2.2 Å between images. In a larger cell BFGS relaxes each form and saddle to 0.01 eV/Å or for 110 steps, with a saddle kept from moving along its unstable mode, or along its band if none is found. It counts as lost there if its fastest atom's distance to one of its 4 nearest neighbours changes by over 0.3 Å. Any band still running 120 minutes into the search is stopped, and so is any relaxation at 180 minutes.", "Fixed settings of the denser bands in PET-MAD: up to 12 hops that still have no saddle, and may decide the easiest path or the barrier that was asked for, get such bands from two starts, and keep the lower. Those have 7 to 35 images between their ends, whatever number the run has set, and springs of 5 eV/Å². FIRE moves them whole for up to 250 steps, and only then do their top images climb, by BFGS. They are given up 220 minutes into the search, and in this potential the search's other two limits on time are 180 minutes longer than usual.", "Fixed settings of DFT's correction of a hop: it takes up to 10 quasi-Newton steps, which start from the potential's force constants and move no atom over 0.2 Å. They end once the next is predicted to change the energy by under 0.02 eV, or 0.06 after the last that is allowed, and that change is added. A saddle whose first forces reach 0.15 eV/Å (rms) is also tested by a step off it, if any step is left. HSE06 takes its own such steps after the semilocal functional's, from that one's geometry and force constants wherever it has settled the cell.", "The remaining notes are on the crystal's structure and ground state.", "The gap in r²SCAN is typically 20 to 30% too narrow, by our tests."], "caution": "Some of these results are doubtful; see the notes after them.", "structure": {"cell": {"a": 11.046, "b": 6.572, "c": 9.118, "beta": 91.44}, "sites": [["Ca", "2a", 0, -0.0035, 0], ["La", "4c", 0.1625, 0.184, 0.6417], ["B", "4c", 0.0384, 0.5083, 0.3383], ["B", "4c", 0.0663, 0.877, 0.3735], ["B", "4c", 0.1151, 0.7452, 0.7706], ["B", "4c", 0.1726, 0.1973, 0.2916], ["B", "4c", 0.2325, 0.2059, 0.0285], ["O", "2b", 0, 0.9503, 0.5], ["O", "4c", 0.0164, 0.8937, 0.7539], ["O", "4c", 0.0708, 0.3088, 0.366], ["O", "4c", 0.0728, 0.5389, 0.7231], ["O", "4c", 0.1104, 0.6629, 0.3872], ["O", "4c", 0.1451, 0.1838, 0.1354], ["O", "4c", 0.1488, 0.7398, 0.9273], ["O", "4c", 0.1772, 0.997, 0.363], ["O", "4c", 0.1943, 0.1853, 0.8886], ["O", "4c", 0.2164, 0.8092, 0.6809]], "relaxed_in": "r²SCAN", "starting_structure": "a measured one from the Crystallography Open Database"}, "values": {"barrier_eV": 1.88, "path_crosses_the_crystal": "along b", "hops_calculated_in_DFT": [{"between": "two like interstitial sites", "atoms_move_in_step": false, "atoms_move_by_Å": [3.59, 2.99], "saddle_above_the_lowest_form_eV": 1.88}], "neighbours_of_the_ion_that_moves_farthest": {"at_the_limiting_saddle": "3 O at 2.09 to 2.40 Å and 2 B at 2.58 to 2.72 Å", "nearest_other_atom_there": "O at 2.77 Å", "nearest_O_there_had_they_not_moved": "1.75 to 2.43 Å"}, "by_the_learned_potential_alone": {"barrier_without_size_correction_eV": 1.97, "energies_along_the_limiting_hop_without_size_correction_eV": [0.0, 0.67, 1.52, 1.32, 1.19, 1.43, 1.72, 1.97, 1.5, 0.4, 0.0], "limiting_hop_bows_by_Å": 0.3}}, "ground_state": {"method": "r²SCAN", "program": "dft", "energy_above_hull_meV_per_atom": 0, "magnetic_order": "none"}, "notes_on_the_results": {"notes": ["The supercell has 96 atoms and repeats every 9.1 Å, with the crystal's lattice held. The interstitial is made by adding Ca²⁺, against a uniform background charge, so no polaron goes with it. The lattice is r²SCAN's, and HSE06's own could give another barrier. The potential has no notion of charge, so its own energies may be those of another charge.", "As the potential relaxes it in this supercell, without DFT, the interstitial is at (0.50, 0.95, 0.00), with 8 O at 2.45 to 2.62 Å, 8 B at 2.89 to 3.33 Å and 2 Ca at 3.21 to 3.73 Å.", "The barrier isn't corrected for the strain between the defect and its periodic copies, which is often worth 0.1 eV. The potential's correction, from a cell of 288 atoms (14.4 Å), wasn't applied, since not every form and saddle could be followed into that cell. By a sum over point charges, the charge's interaction with its copies makes the barrier too high by about 1.2 eV divided by the static permittivity, which wasn't calculated.", "In the potential, and before any correction for the cell's size, the limiting hop has a resting place on the way, 0.78 eV below the saddle.", "For comparison, r²SCAN by the DFT code puts the limiting saddle 1.95 eV above the same form of the interstitial, in the same supercell, where HSE06 has 1.88.", "On the interstitial as r²SCAN had relaxed it, HSE06 found forces of 0.12 eV/Å (rms), and took 1 step, which moved atoms by up to 0.02 Å. On the saddle as r²SCAN had relaxed it, HSE06 found forces of 0.12 eV/Å (rms), and took 1 step, which moved atoms by up to 0.05 Å.", "Of 3 candidate hops, the potential has a finished band for each. With no correction for the cell's size, it has the limiting hop's top at 1.97 eV. The lowest hops that this calculation left to the potential are one in which 2 atoms move together, by 5.53 and 2.99 Å, with its top at 3.09 eV by a path that bows 3.3 Å; one in which 2 atoms move together, by 5.54 and 3.59 Å, at 3.40 eV.", "In the supercell the potential has 1.97 eV for the saddle that limits its own easiest path, and on the same structures, with no atom moved, a second potential, PET-OMat, has 1.90 eV."]}, "run_times": {"this_property": ["HSE06 single point (32 atoms, 16 k-points): 21 s on 16 vCPUs (AMD EPYC).", "r²SCAN single point (32 atoms, 16 k-points): 4 s on 16 vCPUs (AMD EPYC).", "The learned potential PET-MAD, relaxations and nudged elastic bands for an interstitial's hops, then single points of the smaller cell in PET-OMat (97 atoms, at least 3 paths, minima and saddles relaxed again with 289 atoms): 40 min on 16 vCPUs (AMD EPYC).", "The learned potential PET-MAD, finite-difference Hessian to precondition DFT's steps, 2 runs (97 atoms): 2.3 min each on 4 vCPUs (AMD EPYC).", "r²SCAN single point, 4 runs (97 atoms, 1 k-point, charged cell): 19 to 24 s each on 4 vCPUs (AMD EPYC), summing to 83 s.", "HSE06 single point, 4 runs (97 atoms, 1 k-point, charged cell): 38 to 48 s each on 16 vCPUs (AMD EPYC), summing to 2.9 min.", "Together these used 12 vCPU-hours."]}}